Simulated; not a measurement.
{"formula": "CoTeO3", "space_group": "Pnma", "property": "magnetic ground state among collinear orders", "method": {"name": "r²SCAN+U (U = 2.3 eV on Co)", "program": "dft", "known_error": "On oxides and halides with a U in our tests, it told rightly whether a magnet has a net moment or is an antiferromagnet in 158 of 184, missed measured ordered moments by 0.3 μB on average, and gave an order to 10 of 11 that really have none. Its competing phases and elements may have used one too. Put on one zero, their energies agreed within 0.13 meV per atom in nine of ten, but about one magnetic run in fifty ended in another state."}, "notes": ["The moments are spins alone, and a site's is that within a sphere whose radius is about 0.4 of its atom's shortest bond.", "The values with spin–orbit coupling rest on a further run, with no atom moved and the spins started along c. All the others leave it out.", "In our tests on oxides, the gap in r²SCAN with a U missed measured ones by 0.5 eV on average, and was about as often too wide as too narrow."], "caution": "Some of these results are doubtful; see the notes after them.", "values": {"magnetic_order": "antiferromagnetic", "kind_of_order_is_decided_in_this_method": true, "net_moment_μB_per_formula_unit": 0.0, "site_moments_μB": {"Co": [2.61, -2.61]}, "with_spin_orbit": {"sizes_of_spin_moments_μB": {"Co": 2.61}}, "without_it_on_the_same_k_points": {"sizes_of_spin_moments_μB": {"Co": 2.61}}, "list_of_orders": [{"order": "the ground state's order (spins opposed in all of the Co–Co pairs at 3.77 Å, all at 4.03 Å and none at 5.35 Å)", "energy_meV_per_magnetic_atom": -11.5}, {"order": "spins opposed in half of the Co–Co pairs at 3.77 Å, all at 4.03 Å and none at 5.35 Å", "energy_meV_per_magnetic_atom": -11.1}, {"order": "spins opposed in none of the Co–Co pairs at 3.77 Å, all at 4.03 Å and none at 5.35 Å", "energy_meV_per_magnetic_atom": -10.7}, {"order": "spins opposed in all of the Co–Co pairs at 3.77 Å, half at 4.03 Å and none at 5.35 Å", "energy_meV_per_magnetic_atom": -6.6}, {"order": "parallel spins", "energy_meV_per_magnetic_atom": 0}]}, "structure": {"cell": {"a": 6.026, "b": 7.54, "c": 5.352}, "sites": [["Co", "4a", 0, 0, 0], ["Te", "4c", 0.0099, 0.25, 0.4867], ["O", "4c", 0.4488, 0.25, 0.6635], ["O", "8d", 0.1837, 0.565, 0.6331]], "relaxed_in": "r²SCAN+U (U = 2.3 eV on Co)", "starting_structure": "a calculated one from the Materials Project"}, "ground_state": {"method": "r²SCAN+U", "program": "dft", "energy_above_hull_meV_per_atom": 41}, "notes_on_the_results": {"notes": ["By their coarse meshes of k-points, the list's energies can be several meV off.", "Spins are opposed in all of the Co–Co pairs at 3.77 Å and in all at 4.03 Å. The spins form alternating (110) layers, 2.4 Å apart.", "This is the lowest state found from 18 collinear starts. The list's distances and energies, per Co, are from rougher runs with fewer k-points, on the structure relaxed from parallel spins. With the full k-points, and relaxed only where that promised a gain, this state lies 11.4 meV per Co below parallel spins. Relaxing this order promised next to no gain, so its structure is the one to which the parallel start relaxed. The list leaves out further states, from −6.0 up.", "The electrons with a U may settle in several states, and this is the lowest that a search found in this cell."]}}